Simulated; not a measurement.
{"series": "Films of Ag (fcc) with diffuse faces", "what_changes": "the face and the current's direction", "about": "These values are gathered from the members' own records, and the series may have further members that aren't given here. A pair of members is compared in the methods that have both. The methods disagree on it if two put it in opposite orders, each by more than any stated margin, and it's otherwise too close to tell if one is within that margin. Signs are counted likewise. A percentage is null where the mean size is within the margin. Agreement between methods doesn't show that they're right.", "quantities": [{"quantity": "the resistivity at 10 nm and 295 K, in µΩ cm", "methods_and_checks": ["Plane-wave PAW DFT, on perfect crystals, each at its functional's own 0 K lattice. Each film or square line is a flawless single crystal at 295 K, with the bulk's bands, and with walls that are assumed to scatter every electron diffusely. Grain boundaries, liners, surface states and confinement are left out, so the narrowest widths only show that model's limit. It's solved in the relaxation-time approximation, in which each state takes the transport time of the nearest patch of the Fermi surface in the bulk's full Boltzmann solution for scattering by phonons. A mean is over 192 evenly spread orientations, as for long grains in series. This model passed its lab check on elemental metals' films. With diffuse faces the main method differed from 16 measured rises in resistivity of thin single-crystal films, of 6 elemental metals and nearly all from one laboratory, by 39% on average (12 too low), where our limit for passing is 50%, and gave about half of the one magnet's. It differed from 12 less certain values by a factor of 1.5 on average. An earlier study of this model missed a stricter limit on more films. Lines are unchecked. No compound has a firm check. The indices count a conventional cell whose a, b and c are 4.11, 4.11 and 4.11 Å."], "members": [{"member": "(001), with the current along [110]", "r²SCAN": 4.6, "PBEsol": 4.17, "RPBE": 5.4, "r²SCAN with spin–orbit coupling": 4.61}, {"member": "(001), with the current at right angles to [110]", "r²SCAN": 4.6, "PBEsol": 4.17, "RPBE": 5.4, "r²SCAN with spin–orbit coupling": 4.61}, {"member": "(110), with the current along [1-10]", "r²SCAN": 6.2, "PBEsol": 5.91, "RPBE": 6.88, "r²SCAN with spin–orbit coupling": 6.23}, {"member": "(110), with the current at right angles to [1-10]", "r²SCAN": 6.57, "PBEsol": 6.43, "RPBE": 7.21, "r²SCAN with spin–orbit coupling": 6.6}, {"member": "(111), with the current along [10-1]", "r²SCAN": 4.92, "PBEsol": 4.67, "RPBE": 5.55, "r²SCAN with spin–orbit coupling": 4.95}, {"member": "(111), with the current at right angles to [10-1]", "r²SCAN": 4.92, "PBEsol": 4.67, "RPBE": 5.55, "r²SCAN with spin–orbit coupling": 4.95}], "agreement": {"margin": 0.05, "all methods": {"on_each_member's_sign": {"agree": 6, "disagree": 0}, "on_each_pair's_order": {"agree": 13, "disagree": 0, "too_close_to_tell": 2}}, "PBEsol against r²SCAN": {"on_each_member's_sign": {"agree": 6, "disagree": 0}, "on_each_pair's_order": {"agree": 13, "disagree": 0, "too_close_to_tell": 2}, "mean_difference": -0.298, "mean_absolute_difference_as_percent_of_the_mean_size": 5.6, "mean_absolute_difference_in_changes_between_members_as_percent_of_their_mean_size": 13.9}, "RPBE against r²SCAN": {"on_each_member's_sign": {"agree": 6, "disagree": 0}, "on_each_pair's_order": {"agree": 13, "disagree": 0, "too_close_to_tell": 2}, "mean_difference": 0.697, "mean_absolute_difference_as_percent_of_the_mean_size": 13.1, "mean_absolute_difference_in_changes_between_members_as_percent_of_their_mean_size": 9.6}, "r²SCAN with spin–orbit coupling against r²SCAN": {"on_each_member's_sign": {"agree": 6, "disagree": 0}, "on_each_pair's_order": {"agree": 13, "disagree": 0, "too_close_to_tell": 2}, "mean_difference": 0.0233, "mean_absolute_difference_as_percent_of_the_mean_size": 0.4, "mean_absolute_difference_in_changes_between_members_as_percent_of_their_mean_size": 1.1}}}]}